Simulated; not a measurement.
{"formula": "Pr5Ta2O12", "space_group": "C2/m", "property": "relaxed structure and formation energy", "method": {"name": "r²SCAN", "program": "our DFT code", "known_error": "On compounds of trivalent lanthanides with 4f in the core in our tests, it missed measured volumes by 1.5% and five formation enthalpies by 0.1 eV per atom on average. Its competing phases and elements may have used any of our builds. Put on one zero, their energies agreed within 0.13 meV per atom in nine of ten, but about one magnetic run in fifty ended in another state."}, "notes": ["A learned potential took the relaxation's first steps, and DFT finished it. No distortion of lower symmetry was looked for, except any that an order of spins or orbitals brings, so the crystal may be unstable against one.", "The values with spin–orbit coupling rest on a further run, with no atom moved and the spins started along c. All the others leave it out. In our tests on six compounds, our DFT code and VASP differed by 0.01 eV per atom on average in the coupling's effect on the formation energy.", "The hull is built from a list of measured and predicted phases of these elements, in the same method. Most of those were relaxed by a learned potential and then loosely by DFT, which in a few left the potential's cell as it was.", "A label such as Pr1 counts that element's sites, in the structure's order.", "The formation energy is relative to double hcp Pr, bcc Ta and O₂ molecules.", "Our list of phases has no other structure of this formula, so none was compared.", "Pr is calculated as trivalent, with its 4f electrons held in the core, so their moment and levels are left out. Its PAW file is pslibrary's, regenerated with an added f projector that was set by agreement with VASP.", "Holding 4f in the core leaves false steps in formation energy from one lanthanide to the next. In our tests against measurement, and relative to La₂O₃, the sesquioxides in plain r²SCAN are bound too weakly by 0.4 eV for each Pr, 0.25 for Nd and 0.1 for Sm, and too strongly by up to 0.1 for Tb to Er and 0.2 for Tm. Gd's and Lu's, with 4f in the valence, are 0.15 and 0.2 too weak on that scale. The steps are smaller in alloys. The energy above the hull mostly cancels these steps. A frozen 4f shell overstates the lanthanides' contraction. In our r²SCAN tests against measured cells, insulators' volumes were typically 2% too large with Pr or Nd and 1 to 2% too small with Dy to Tm, against 0.5% too large with Y, La or Lu. Pr's filled 4f level can really lie above the anions' bands, and narrow the gap greatly. Pr₂O₃'s measured optical gap is 3.9 eV (quoted by Boust et al., arXiv:2110.00400), while in our test HSE06 gave 5.3 with Pr's 4f shell frozen.", "Its gap is called direct or indirect in the zone of the magnetic cell, which is twice as large as the crystal's primitive cell and folds its bands.", "Its values with spin–orbit coupling are our DFT code's without it, plus the changes that VASP finds in r²SCAN, since our DFT code can't add it with our PAW files that hold 4f electrons in the core.", "r²SCAN can choose the wrong magnetic order, or give one to a crystal that really has none."], "caution": "Some of these results are doubtful; see the notes after them.", "structure": {"cell": {"a": 12.887, "b": 6.08, "c": 7.756, "beta": 107.46}, "sites": [["Pr", "2a", 0, 0, 0], ["Pr", "4i", 0.3056, 0, 0.1401], ["Pr", "4i", 0.3075, 0, 0.6688], ["Ta", "4h", 0, 0.2353, 0.5], ["O", "4i", 0.001, 0, 0.6863], ["O", "4i", 0.4991, 0, 0.6747], ["O", "8j", 0.1553, 0.2504, 0.0776], ["O", "8j", 0.1589, 0.2609, 0.5788]], "relaxed_in": "r²SCAN", "before_relaxation": {"source": "a calculated one from the Alexandria database", "space_group": "C2/m", "cell": {"a": 12.948, "b": 6.093, "c": 7.782, "beta": 107.41}, "sites": [["Pr", "2a", 0, 0, 0], ["Pr", "4i", 0.3051, 0, 0.1395], ["Pr", "4i", 0.3072, 0, 0.6695], ["Ta", "4h", 0, 0.2393, 0.5], ["O", "4i", 0.0008, 0, 0.6851], ["O", "4i", 0.4989, 0, 0.6804], ["O", "8j", 0.1553, 0.25, 0.0775], ["O", "8j", 0.1595, 0.2624, 0.5794]]}}, "values": {"formation_energy_eV_per_atom": -3.479, "energy_above_hull_meV_per_atom": 22, "band_gap_eV": 0.89, "gap_is_direct": false, "least_direct_gap_eV": 0.92, "density_g_per_cm3": 7.21, "volume_Å3_per_atom": 15.26, "magnetic_order_without_4f_moments": "antiferromagnetic", "kind_of_order_is_decided_in_this_method": true, "net_moment_without_4f_moments_μB_per_formula_unit": 0.0, "formation_energy_with_spin_orbit_eV_per_atom": -3.465, "band_gap_with_spin_orbit_eV": 0.86, "dimensions_of_bonding": 3, "is_polar": false, "nearest_neighbours_Å": {"Ta–O": 1.96, "Pr–O": 2.4}, "neighbours": {"Pr1": "6 O at 2.44 Å [PrO₆ octahedron, angles 77 to 103°]", "Pr2 and Pr3": "7 O at 2.40 to 2.55 Å", "Ta": "6 O (2 at 1.96, 2 at 2.03 and 2 at 2.11 Å) [TaO₆ octahedron, angles 80 to 95°]", "O1": "2 Ta at 2.03 Å (90° apart) and 1 Pr at 2.44 Å", "O2": "2 Ta at 2.11 Å (100° apart) and 2 Pr at 2.46 and 2.49 Å", "O3": "4 Pr at 2.40 to 2.44 Å", "O4": "1 Ta at 1.96 Å and 3 Pr (1 at 2.42, 1 at 2.54 and 1 at 2.55 Å)"}, "shortest_distances_of_other_pairs_Å": {"Ta–Ta": 2.86, "Pr–Ta": 3.52, "Pr–Pr": 3.66}, "lowest_mixture_of_other_formulas": [{"formula": "Pr3TaO7", "space_group": "Cmcm", "share_of_atoms": 0.926, "formation_energy_eV_per_atom": -3.543, "structure_is_from": "the Materials Project"}, {"formula": "PrTaO4", "space_group": "P2/c", "share_of_atoms": 0.063, "formation_energy_eV_per_atom": -3.473, "structure_is_by_analogy": true}, {"formula": "Ta", "space_group": "P-42_1m", "share_of_atoms": 0.011, "formation_energy_eV_per_atom": -0.01, "lies_below_the_elements_reference": true, "structure_is_from": "the Materials Project"}], "energy_above_that_mixture_meV_per_atom": 22}, "notes_on_the_results": {"notes": ["Through its 6 O, Pr1 shares edges with 2 Pr, and corners with 8 Pr (Pr–O–Pr 123°) and 4 Ta. Through its 7 O, Pr2 shares edges with 7 Pr and 2 Ta, and corners with 3 Pr. Through its 7 O, Pr3 shares edges with 6 Pr and 2 Ta, and corners with 3 Pr and 2 Ta. Through its 6 O, Ta shares edges with 4 Pr and 2 Ta, and corners with 4 Pr.", "The relaxed crystal is itself among the listed phases, one from Alexandria.", "In VASP's r²SCAN, the gap with spin–orbit coupling is 0.86 eV, against 0.89 eV without it.", "Where a spin is spread over several atoms, as here, the gap in r²SCAN was typically about half of HSE06's in our tests."]}, "run_times": {"relaxation_and_ground_state": ["The learned potential PET-OMat, first guess at the structure, which DFT may not use (19 atoms): 7 s on 4 vCPUs (AMD EPYC).", "Our DFT code, r²SCAN single point, 6 runs (19 atoms): from 15 s (48 k-points, light settings) to 61 s (48 k-points, spin-polarised, light settings) on 4 vCPUs (Intel Xeon), summing to 3.3 min.", "Our DFT code, r²SCAN single point, 15 runs: from 6 s (19 atoms, 50 k-points, spin-polarised, light settings) to 3.1 min (38 atoms, 160 k-points, spin-polarised) on 16 vCPUs (Intel Xeon), summing to 9.1 min.", "Our DFT code, r²SCAN relaxation, 5 runs: from 15 s (19 atoms, 144 k-points, 2 steps) to 96 s (38 atoms, 36 k-points, spin-polarised, 6 steps) on 16 vCPUs (Intel Xeon), summing to 4.0 min.", "Our DFT code, r²SCAN single point with band energies, 2 runs (38 atoms, 160 k-points, spin-polarised): 3.0 min (bands at 99 k-points) and 5.8 min (bands at 156 k-points) on 16 vCPUs (Intel Xeon)."]}}